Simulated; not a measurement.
{"fragment": "Hf(HBr)(NH)", "formula": "HfH2NBr", "face": "HfN(100)", "about": "Part of a network of reactions for the thermal atomic layer deposition of HfN on itself. The slab was cut from the crystal at rev-vdW-DF2's lattice (a = 4.529 Å), and is 6.9 Å thick, with its lowest 50% of atoms held and Hf and N outermost. In rev-vdW-DF2 it had the lowest surface energy of 6 endings with the film's own formula, of 6 low-index faces that aren't polar, each in its smallest cell. In rev-vdW-DF2's tests of this slab with Cl, CO and an adatom, a finer k-mesh than the energies' moved an energy of adsorption by up to 0.02 eV (1.1%), a wider cell (where the site was the same) by 0.01 eV (0.6%), and more held layers by 0.07 eV (3.0%), where the percentages are of those energies' mean size. Its low work function can bring the program's warning of density in the vacuum, but 7.5 Å more vacuum moved the energies of NH₃, NH₂ and Br by at most 0.001 eV (0.1% of their binding). Vibrations are taken on a rigid slab, so by the reduced mass the stretch of a bond to one of its N, other than H's, can be a quarter or more too low.", "method": "Plane-wave PAW DFT. rev-vdW-DF2 made the structures and vibrations, from starts that learned potentials proposed, and r²SCAN+rVV10, optB88-vdW and RPBE are single points on those structures. optB88-vdW is close kin to rev-vdW-DF2, so their agreement shows little, and RPBE has no dispersion, so it binds large fragments too weakly. A star marks what is adsorbed. Each fragment is alone in its cell on a clean face, where a film that grows is crowded and rough. Energies are electronic, with no zero-point energy unless they say so. The slab is Hf40N40, with its lowest 40 atoms held, in a cell of 1.03 nm² by 25 Å, with a dipole correction. Its k-mesh is 2×2 shifted for structures and 3×3 for energies, which are extrapolated from a Gaussian smearing of 0.2 eV. Each energy had a search for lower electronic states. rev-vdW-DF2's also tested for a magnet, and the other methods have spin only where it found one. Free molecules and solids were relaxed in rev-vdW-DF2 too, in cells and meshes of their own, and each method has one cutoff for them and the slab. Atoms count as bonded within 1.22 times the sum of their covalent radii plus 0.1 Å, and hollows of different stacking aren't told apart. Wavenumbers are with the slab held still, so by the reduced mass the stretch of a bond to one of its atoms is too low, by up to about half where that atom is much the lighter.", "search": "The learned potential PET-MAD relaxed 112 starts, which were made by docking it at random sites. It then tried 64 changes to the lowest. Another learned potential relaxed 144 more starts. DFT relaxed 5 of the proposed structures.", "known_errors": ["Against 9 binding energies of H, O and small molecules on Ru, Rh and Ir, derived from measurements, the mean absolute error was 0.33 eV (29% of the mean size) in rev-vdW-DF2, 0.49 (43%) in r²SCAN+rVV10, 0.33 (29%) in optB88-vdW and 0.29 (25%) in RPBE. In rev-vdW-DF2, all of them were too strong. RPBE's error is mostly that of NH₃ and two alkanes, which it binds too weakly or not at all. In rev-vdW-DF2, 7 differences between them of over 0.2 eV (0.61 on average) were 25% off, and 100% had the right sign. So rev-vdW-DF2 missed our pass mark (0.2 eV and 25%, with differences under 50% off and 85% right in sign). Trends between faces are barely tested. No measured case had a halogen, a precursor or a large ligand, or was on Mo or a compound.", "In all 26 whole reactions that were checked against tabulated enthalpies (of metal halides, carbonyls and RuO₄), all four methods put the way from the gaseous precursor to the film too far uphill, by a mean 1.6 to 1.9 eV a molecule (47% to 57% of the mean size). Their spread doesn't show this error, and how it's shared among the steps is unknown.", "A random 75 early fragments were searched again, about three times as hard and from another seed. In rev-vdW-DF2 that found a state over 0.1 eV lower (3% of a mean formation energy) in 6 of them, by at most 0.8 eV. The larger ones among them had had about 50 to 65 starts on PET-MAD, where later ones have 112."], "first_starts_that_became_something_else_on_PET-MAD": {"Hf(NH)Br* + H*": 68, "Hf(NH2)Br*": 16, "HfH(NH)Br*": 11, "HfH(NH)* + Br*": 1}, "formation_energy_eV": {"reaction": "Hf(solid) + HBr(g) + NH3(g) → Hf(HBr)(NH)* + H2(g)", "rev-vdW-DF2": -0.55, "r²SCAN+rVV10": -0.72, "optB88-vdW": -0.81, "RPBE": 0.25, "range": "1.06 eV, 182% of their mean size (0.26 eV without RPBE)", "signs": "differ, but only by RPBE's"}, "in_rev-vdW-DF2": {"bonded": "Hf to 4 Hf and 1 N; N to 1 Hf", "bonds_to_the_slab_Å": {"Hf1–N(s)": [2.1], "Hf1–Hf(s)": [3.06, 3.08, 3.21, 3.32], "N4–Hf(s)": [2.11]}, "own_bonds_Å": {"Hf1–Br2": 2.65, "Br2–H3": 1.66, "Hf1–N4": 1.97, "N4–H5": 1.02}, "bader_charge_e": -0.32, "bader_charges_e": {"Hf1": 1.22, "Br2": -0.38, "H3": -0.07, "N4": -1.45, "H5": 0.35}, "work_function_eV": {"clean": 2.87, "with_it": 3.32}, "d_band_centre_of_the_bonded_atoms_when_clean_eV": 1.44, "largest_move_of_a_slab_atom_Å": 0.22, "wavenumbers_cm-1": "21 31 61 88 134 162 164 311 334 411 447 554 626 1124 3426", "structure_Å": "Hf1 0.00 0.00 2.12; Br2 2.28 -0.07 3.47; H3 2.37 0.57 5.00; N4 -1.06 -1.66 2.16; H5 -1.27 -2.28 2.95; Hf(s) 0.86 2.18 -0.08; Hf(s) 1.95 -0.95 -0.05; Hf(s) -2.22 1.17 -0.05; Hf(s) -1.20 -1.98 0.08; N(s) -0.15 0.07 0.02"}, "doubts": ["Some of these results are doubtful; see the notes after them."], "notes_on_the_results": {"doubts": ["It has a pose 0.20 eV lower in rev-vdW-DF2 that counts as broken, though its Br–H distance is only 2.08 Å, so its energy depends on where a bond is taken to end.", "In DFT 4 of its 5 starts didn't stay whole, and the lowest of those became HfH(NH)Br*, so this minimum may be a high and short-lived one, whose energy is no guide to how strongly the face binds it."]}, "run_times": ["a search for a fragment's poses with the learned potential PET-MAD (85 atoms): 624 s on 16 vCPUs (Intel Xeon).", "relaxations with a learned potential, and not DFT (85 atoms): 16 s on one shared H100.", "rev-vdW-DF2 relaxation of a slab, 6 runs (80 to 85 atoms): 41 to 3,487 s each on 16 vCPUs (AMD EPYC, Intel Xeon).", "rev-vdW-DF2 single point on a slab, with a search for lower electronic states, 3 runs (80 to 85 atoms): 50 to 641 s each on 16 vCPUs (AMD EPYC, Intel Xeon).", "r²SCAN+rVV10 single point on a slab, with a search for lower electronic states, 2 runs (80 to 85 atoms): 185 to 270 s each on 16 vCPUs (AMD EPYC, Intel Xeon).", "optB88-vdW single point on a slab, with a search for lower electronic states, 2 runs (80 to 85 atoms): 68 to 101 s each on 16 vCPUs (AMD EPYC, Intel Xeon).", "RPBE single point on a slab, with a search for lower electronic states, 2 runs (80 to 85 atoms): 60 to 127 s each on 16 vCPUs (AMD EPYC, Intel Xeon).", "rev-vdW-DF2 force constants of an adsorbate by finite differences in the DFT code (85 atoms): 744 s on 16 vCPUs (AMD EPYC)."]}